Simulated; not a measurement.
{"formula": "LaRu2GeP", "space_group": "I4mm", "property": "plasma frequency and Fermi velocity", "method": {"name": "r²SCAN", "program": "The DFT code and BoltzTraP2 26.3.1", "known_error": "In our tests on 28 metals, its plasma frequencies missed the measured ones by 13% in the median and were mostly too high, most of all in the magnets Fe and FeSn, at 1.7 and 2.6 times the measured."}, "notes": ["BoltzTraP2 interpolated the bands from 210 irreducible k-points. The sums over the Fermi surface are at 300 K, without spin–orbit coupling. The plasma frequency is Drude's, unscreened. All electrons are taken to have one mean free path λ, which isn't calculated. Correlations that make electrons heavier are left out."], "values": {"plasma_frequency_eV": 3.92, "rms_fermi_velocity_1e5_m_per_s": 4.63, "resistivity_times_mean_free_path_1e-16_ohm_m2": 17.1, "lowest_plasma_frequency_eV": 3.14, "highest_plasma_frequency_eV": 5.13, "resistivity_times_mean_free_path_along_best_axis_1e-16_ohm_m2": 10.7, "resistivity_times_mean_free_path_along_worst_axis_1e-16_ohm_m2": 24.3}, "structure": {"cell": {"a": 4.176, "c": 10.287}, "sites": [["La", "2a", 0, 0, 0], ["Ru", "4b", 0, 0.5, 0.2394], ["Ge", "2a", 0, 0, 0.3641], ["P", "2a", 0, 0, 0.6397]], "relaxed_in": "r²SCAN", "starting_structure": "a calculated one from the Open Quantum Materials Database"}, "ground_state": {"method": "r²SCAN", "program": "dft", "energy_above_hull_meV_per_atom": 0, "magnetic_order": "none"}, "notes_on_the_results": {"notes": ["The plasma frequency is 3.14 eV in the ab plane and 5.13 along c, with a root mean square of 3.92. On their own k-mesh, these sums have 0.49 states per eV and atom at the Fermi level.", "The resistivity times λ is 24.3 × 10⁻¹⁶ Ω m² in the ab plane and 10.7 along c, with a harmonic mean of 17.1."]}, "run_times": {"this_property": ["r²SCAN single point with band energies, 3 runs (5 atoms, 512 k-points): from 16 s (bands at 89 k-points) to 27 s (bands at 320 k-points) on 4 vCPUs (AMD EPYC), summing to 62 s.", "BoltzTraP2, band interpolation and Boltzmann transport, 2 runs (5 atoms, 4 bands): 5 s (89 irreducible k-points) and 5 s (210 irreducible k-points) on 4 vCPUs (AMD EPYC).", "Together these used 4.8 vCPU-minutes."]}}